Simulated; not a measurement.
{"material": "Pm-3n W(110) on P6₃/mcm Ti₅Si₃(10-10)", "family": "joints between two conductors", "design": {"substrate": "Ti5Si3", "film": "W Pm-3n", "fit": 1}, "method": "One abrupt interface between two stoichiometric slabs in vacuum, at 0 K, with the film strained to the substrate. Indices are on the axes of each space group's standard setting. Each crystal was relaxed beforehand in r²SCAN+rVV10 in VASP. The learned potential PET-MAD ranked its faces and endings, and with D3 chose the arrangement, and but for magnetic metals and some other magnets set the film's thinning and inner displacements and each slab's far face, which DFT holds as they are. r²SCAN+rVV10 in our DFT code (PAW, 480 eV, dipole correction) relaxed up to 6 Å on each side of the interface, and the same atoms of each slab alone, for up to three pairs of endings. The values are those of the pair with the highest work of separation less the cost of its two cuts, which is the potential's less what the bare slabs gain in DFT.", "check_against_measurements": {"summary": "The works were compared with published values for 30 pairs. The 6 pairs of solid elements, whose values rest on estimated surface energies, were 0.27 J/m² off (root mean square), but the 24 of a metal on a carbide, nitride or boride, mostly measured as liquid drops and then raised by 28% (the median by which the solid metals' calculated surface energies exceed their liquids' measured surface tensions), were 1.3 J/m² too high on average, and their differences hardly beat predicting none (1.15 against 1.26 J/m²). The work functions of 41 faces, nearly all of elements, were 0.31 eV off, and 0.11 eV too low on average. Works between other compounds, and the distance, are unchecked. About a fifth of the library was added after this comparison: most of its magnets, ordered alloys and semimetals, every crystal of over 24 atoms, and those with Pr, Nd or a noble gas.", "properties": {"work of separation": {"bar": "missed, with an error in a change of 1.18 J/m², against a bar of 0.45 and 1.44 for predicting no change", "least_change_taken_as_resolved": "1.45 J/m²"}, "contact potential": {"bar": "missed, with an error in a change of 0.41 eV, against a bar of 0.30 and 0.82 for predicting no change", "least_change_taken_as_resolved": "0.45 eV"}}}, "warnings": ["Nothing tests how far the two crystals would react in time, or whether this interface could be grown. Other faces, endings or oxygen contents can give very different values."], "substrate": {"formula": "Ti5Si3", "space_group": "P6_3/mcm", "lattice_lengths_A": [7.44, 7.44, 5.104], "face": "(10-10)", "cells_in_the_ending": 1, "outer_planes_before_relaxing": "Ti₂, Ti₂ at 0.5 Å, Si₂ at 0.9 Å, Si₂ at 2.3 Å", "on_the_relaxed_bare_face": "each element's outermost atom lies at a depth of 0.0 Å for Ti and 0.6 Å for Si", "bare_work_function_eV": 3.68}, "film": {"formula": "W", "space_group": "Pm-3n", "lattice_lengths_A": [5.037, 5.037, 5.037], "face": "(110)", "cells_in_the_ending": 1, "outer_planes_before_relaxing": "W₂, W₂ at 0.9 Å, W₂ at 1.8 Å, W₂ at 2.7 Å", "note": "The lattice lengths are the unstrained crystal's, and the bare levels the strained film's.", "bare_work_function_eV": 4.75}, "fit": "1 cell of W(110) on 1 of Ti₅Si₃(10-10), with [001] along [0001], in 38.0 Å² and 64 atoms; the film is strained by +4.4% and +1.3% in the plane and −2.2% along its normal", "values": {"work_of_separation_J_per_m2": 5.28, "shortest_distance_across_A": 2.62, "contact_potential_eV": 1.07}, "standard_errors": {"work_of_separation_J_per_m2": 0.02, "contact_potential_eV": 0.78, "shortest_distance_across_A": 0.09}, "definitions": {"work_of_separation_J_per_m2": "The energy to part the interface into two relaxed slabs, with the film still strained.", "shortest_distance_across_A": "The shortest distance between an atom of the substrate and one of the film.", "contact_potential_eV": "The film's work function less the substrate's, on the bare faces that join.", "standard_errors": "Rough allowances for tied endings, a field in a slab, charge in r²SCAN's bands or a semimetal's gap on the k-mesh. They aren't statistical, and leave out the method's own error."}, "search": ["the learned potential PET-MAD, with D3's dispersion, relaxed 48 placings of 6 pairs of endings, and has a work of separation of 5.62 J/m² for this one", "Ti₅Si₃ ends, before relaxing and in one cell of its face, in Ti₂, Ti₂ at 0.5 Å, Si₂ at 0.9 Å, Si₂ at 2.3 Å", "W ends, before relaxing and in one cell of its face, in W₂, W₂ at 0.9 Å, W₂ at 1.8 Å, W₂ at 2.7 Å"], "other_endings": ["in the same DFT with Ti₅Si₃ ending in Si₂, Ti₂ at 0.4 Å, Ti₂ at 0.9 Å, Ti₂Si₂ at 2.5 Å and W ending in W, W₂ at 0.9 Å, W₂ at 1.8 Å, W₂ at 2.7 Å (the cut goes through a plane of W₂, and leaves it partly filled, with W), which ranks 0.11 J/m² behind: contact potential −0.49 eV and work of separation 5.24 J/m², with a bare work function of 4.64 eV for Ti₅Si₃, a bare work function of 4.16 eV for W and W–Si nearest across (its joined cell's furthest atom, of Si, moved 1.13 Å)", "in the same DFT with Ti₅Si₃ ending in Si₂, Ti₂ at 0.4 Å, Ti₂ at 0.9 Å, Ti₂Si₂ at 2.5 Å, which ranks 0.23 J/m² behind: contact potential +0.11 eV and work of separation 5.01 J/m², with a bare work function of 4.64 eV for Ti₅Si₃ and W–Si nearest across (its joined cell's furthest atom, of Ti, moved 0.43 Å)", "another pair of endings ties with the first, in this ranking or in the potential's alone, so its values could have come first"], "bonding": "shortest distance across 2.62 Å (W–Si, the film's atom first); contacts within 1.17 times their covalent radii and 0.7 Å of both atoms' shortest: W–Si 5.3 per nm² at 2.62 Å, W–Ti 36.9 per nm² at 2.63–3.21 Å", "structure": {"cell_A": [[5.104, 0.0, 0.0], [0.0, 7.44, 0.0], [0.0, 0.0, 38.4]], "symbols": "Ti Ti Si Si Ti Ti Ti Ti Si Si Si Si Ti Ti Ti Ti Ti Ti Si Si Ti Ti Ti Ti Si Si Si Si Ti Ti Ti Ti W W W W W W W W W W W W W W W W W W W W W W W W W W W W W W W W", "substrate_atoms": 32, "positions_from_the_learned_potential_A": [[3.82, 1.92, 6.71], [1.28, 5.53, 6.7], [3.84, 4.53, 6.6], [1.26, 2.92, 6.6], [3.83, 6.5, 8.19], [1.27, 0.94, 8.18], [5.1, 3.72, 8.75], [2.55, 3.72, 8.75], [1.28, 5.99, 9.13], [3.83, 1.45, 9.14], [3.83, 5.18, 10.51], [1.28, 2.25, 10.51], [5.1, 0.0, 10.9], [2.55, 0.0, 10.9], [1.28, 4.65, 11.42], [3.83, 2.79, 11.42], [3.82, 5.58, 13.01], [1.28, 1.86, 13.01], [3.83, 0.8, 13.03], [1.28, 6.64, 13.03], [3.82, 2.79, 14.6], [1.27, 4.64, 14.6], [5.1, 7.44, 15.18], [2.55, 0.0, 15.18], [1.27, 2.24, 15.49], [3.82, 5.2, 15.49], [3.83, 1.44, 16.96], [1.28, 6.0, 16.96], [5.1, 3.72, 17.2], [2.55, 3.72, 17.2], [1.27, 0.91, 17.82], [3.83, 6.53, 17.82], [5.1, 7.43, 31.8], [2.55, 0.0, 31.79], [1.27, 4.56, 31.11], [3.81, 2.88, 31.11], [3.82, 5.52, 30.41], [1.26, 1.91, 30.41], [1.26, 6.47, 29.44], [3.81, 0.97, 29.44], [5.09, 3.72, 28.57], [2.54, 3.72, 28.57], [1.26, 0.95, 27.74], [3.81, 6.49, 27.73], [3.81, 1.86, 26.84], [1.26, 5.58, 26.84], [1.26, 2.78, 25.96], [3.81, 4.66, 25.96], [5.09, 0.0, 25.1], [2.53, 7.44, 25.1], [1.26, 4.66, 24.24], [3.81, 2.78, 24.24], [3.81, 5.62, 23.36], [1.26, 1.83, 23.36], [1.26, 6.45, 22.39], [3.81, 0.99, 22.39], [5.09, 3.72, 21.73], [2.54, 3.72, 21.73], [1.26, 0.95, 20.77], [3.81, 6.49, 20.77], [3.81, 1.73, 19.53], [1.26, 5.71, 19.54], [1.26, 3.08, 19.41], [3.81, 4.35, 19.41]], "relaxed_positions_A": [[3.82, 1.92, 6.71], [1.28, 5.53, 6.7], [3.84, 4.53, 6.6], [1.26, 2.92, 6.6], [3.83, 6.5, 8.19], [1.27, 0.94, 8.18], [5.1, 3.72, 8.75], [2.55, 3.72, 8.75], [1.28, 5.99, 9.13], [3.83, 1.45, 9.14], [3.83, 5.18, 10.51], [1.28, 2.25, 10.51], [5.1, 0.0, 10.9], [2.55, 0.0, 10.9], [1.28, 4.65, 11.42], [3.83, 2.79, 11.42], [3.83, 5.58, 13.03], [1.27, 1.86, 13.03], [3.83, 0.8, 13.04], [1.27, 6.64, 13.04], [3.82, 2.78, 14.64], [1.27, 4.66, 14.64], [5.1, 7.44, 15.21], [2.55, 0.0, 15.21], [1.27, 2.24, 15.52], [3.82, 5.2, 15.52], [3.83, 1.45, 17.01], [1.28, 5.99, 17.01], [5.1, 3.72, 17.24], [2.55, 3.72, 17.24], [1.28, 0.9, 17.86], [3.83, 6.54, 17.87], [5.11, 7.43, 31.83], [2.56, 0.0, 31.83], [1.28, 4.55, 31.14], [3.82, 2.88, 31.14], [3.83, 5.52, 30.44], [1.27, 1.91, 30.44], [1.27, 6.47, 29.47], [3.82, 0.97, 29.47], [5.1, 3.72, 28.6], [2.54, 3.72, 28.61], [1.27, 0.95, 27.77], [3.82, 6.49, 27.77], [3.82, 1.86, 26.88], [1.27, 5.58, 26.87], [1.27, 2.78, 25.99], [3.82, 4.66, 25.99], [5.1, 0.0, 25.13], [2.54, 7.44, 25.14], [1.27, 4.66, 24.28], [3.82, 2.78, 24.28], [3.82, 5.61, 23.38], [1.27, 1.83, 23.38], [1.27, 6.46, 22.46], [3.82, 0.98, 22.46], [5.1, 3.72, 21.77], [2.54, 3.72, 21.77], [1.27, 0.92, 20.82], [3.82, 6.52, 20.82], [3.82, 1.75, 19.61], [1.27, 5.69, 19.61], [1.27, 3.07, 19.44], [3.82, 4.37, 19.44]], "largest_force_eV_per_A": 0.017}, "run_times": ["structure search with the learned potential PET-MAD and D3 (64 atoms): 143 s on 16 vCPUs (AMD EPYC).", "r²SCAN+rVV10 relaxation of a slab in our DFT code, 7 runs (32 to 64 atoms): 35 to 224 s each on 16 vCPUs (AMD EPYC, Intel Xeon).", "r²SCAN+rVV10 single point of a slab in our DFT code, 7 runs (32 to 64 atoms): 27 to 143 s each on 16 vCPUs (AMD EPYC, Intel Xeon)."]}